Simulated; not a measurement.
{"formula": "Y3Au4Ga4", "space_group": "Immm", "property": "electric field gradients and quadrupole couplings", "method": {"name": "r²SCAN", "program": "dft", "known_error": "These runs use's own PAW data, which differ from the ground state's."}, "notes": ["The gradients are for atoms at rest. Vzz is the tensor's principal value of largest size. A coupling is the size of eQVzz/h, for the isotope's tabulated quadrupole moment Q (Stone, IAEA, INDC(NDS)-0833, 2021). A site's number counts its element's sites in the structure's order.", "Spin–orbit coupling is left out, which can move the gradients at and beside Au. In our tests it moved some heavy elements' by next to nothing, and Bi's in Bi₂Se₃ by over half."], "caution": "Some of these results are doubtful; see the notes after them.", "structure": {"cell": {"a": 3.665, "b": 4.389, "c": 27.785}, "sites": [["Y", "2a", 0, 0, 0], ["Y", "4j", 0.5, 0, 0.3571], ["Au", "4i", 0, 0, 0.4504], ["Au", "4j", 0.5, 0, 0.1877], ["Ga", "4i", 0, 0, 0.2573], ["Ga", "4j", 0.5, 0, 0.0952]], "relaxed_in": "r²SCAN", "starting_structure": "a calculated one from the Alexandria database"}, "values": {"sites": {"Y1": {"Vzz_1e21_V_per_m2": 2.74, "asymmetry": 0.23}, "Y2": {"Vzz_1e21_V_per_m2": 2.78, "asymmetry": 0.38}, "Au1": {"Vzz_1e21_V_per_m2": 45.0, "asymmetry": 0.2, "Vzz_axis": "along a", "isotope": "197Au", "quadrupole_coupling_size_MHz": 595, "highest_NQR_line_MHz": 300}, "Au2": {"Vzz_1e21_V_per_m2": 18.3, "asymmetry": 0.71, "Vzz_axis": "along a", "isotope": "197Au", "quadrupole_coupling_size_MHz": 242, "highest_NQR_line_MHz": 131}, "Ga1": {"Vzz_1e21_V_per_m2": -6.4, "asymmetry": 0.8, "isotope": "69Ga", "quadrupole_coupling_size_MHz": 26.5, "highest_NQR_line_MHz": 14.6}, "Ga2": {"Vzz_1e21_V_per_m2": 10.5, "asymmetry": 0.2, "isotope": "69Ga", "quadrupole_coupling_size_MHz": 43.3, "highest_NQR_line_MHz": 21.8}}}, "ground_state": {"method": "r²SCAN", "program": "dft", "energy_above_hull_meV_per_atom": 31, "magnetic_order": "none"}, "notes_on_the_results": {"notes": ["By Löwdin's projections in the DFT code, Au1's d orbitals hold 9.57 electrons, and dxy + dx²−y² − (dxz + dyz)/2 − dz² is −0.06, with z along the axis of Vzz; Au2's d orbitals hold 9.53 electrons, and dxy + dx²−y² − (dxz + dyz)/2 − dz² is −0.05, with z along the axis of Vzz. These counts move charge from anions to cations, so they compare only between sites with like neighbours, and to about 0.03 electron. A positive imbalance makes Vzz more positive, but uneven p orbitals, which aren't counted, often outweigh it.", "The gradient at Au1 and Au2 is less sure than the known error says. Those of linear gold(I) were 11 to 38% too small, and those of square-planar gold(III) up to 1.9 mm/s off, most of all where the measured one is near zero.", "At Y1, Y2, Ga1 and Ga2, a coarser mesh of k-points may change the gradient by up to a quarter, or by 0.04 × 10²¹ V/m² where it is small.", "Where the asymmetry is near 1, Vzz's sign and axis say little."]}, "run_times": {"this_property": ["r²SCAN single point with electric field gradients (11 atoms, 960 k-points): 86 s on 4 vCPUs (Intel Xeon).", "r²SCAN single point with electric field gradients on a coarser k-mesh as a check (11 atoms, 392 k-points): 38 s on 4 vCPUs (Intel Xeon).", "r²SCAN single point (11 atoms, 392 k-points): 65 s on 4 vCPUs (AMD EPYC).", "Together these used 13 vCPU-minutes."]}}